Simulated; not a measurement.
{"formula": "Li2CoO3", "space_group": "C2/m", "property": "magnetic ordering temperature, exchange couplings and magnons", "method": {"name": "r²SCAN+U (U = 2.3 eV on Co) fit to collinear orders' energies, with a classical Monte Carlo", "program": "The DFT code and UppASD 6.0.2", "known_error": "On oxides and fluorides with a U it was mostly too low, and came within a quarter of the measured ordering temperature for 7 of 9 in our first test but only 1 of 11 in a second, where it gave 0.1 to 2 times the measured one, and it was far too high for a ferromagnetic iodide."}, "notes": ["These values belong to the calculated collinear order, which may well not be the real one, and another order would have others.", "The couplings are from the energies of collinear orders, with the relaxed crystal held. 20 runs were made, in cells of up to 24 atoms. The k-meshes have 48 to 100 points.", "The model leaves out anisotropy, which can hold a collinear order against a small gain.", "The Curie–Weiss temperature is much rougher than an ordering temperature, and can have the wrong sign where couplings compete.", "A coupling's neighbours are the number of such pairs that an atom of its first site has, on average.", "With the same couplings, quantum spins S would have mean-field and Curie–Weiss temperatures (S + 1)/S times as large as these classical ones.", "With a U the couplings and magnons may still be too strong. Classical spins order too low, which can hide that in the temperature.", "The remaining notes are on the crystal's structure and ground state.", "In our tests on oxides, the gap in r²SCAN with a U missed measured ones by 0.5 eV on average, and was about as often too wide as too narrow.", "r²SCAN+U can choose the wrong magnetic order, or give one to a crystal that really has none."], "caution": "Some of these results are doubtful; see the notes after them.", "values": {"neel_temperature_K": null, "mean_field_temperature_K": null, "curie_weiss_temperature_K": -20, "model_keeps_the_order": false, "magnon_bandwidth_meV": null, "mean_spins_with_what_they_induce_μB": {"Co": 1.0}, "chief_couplings": [{"pair": "Co–Co", "distance_Å": 2.78, "neighbours": 2, "spins": "opposed", "J_meV": -2.34}, {"pair": "Co–Co", "distance_Å": 2.85, "neighbours": 1, "spins": "opposed", "J_meV": 0.07}, {"pair": "Co–Co", "distance_Å": 4.84, "neighbours": 4, "spins": "parallel", "J_meV": 0.02}, {"pair": "Co–Co", "distance_Å": 4.88, "neighbours": 2, "spins": "parallel", "J_meV": 0.26}, {"pair": "Co–Co", "distance_Å": 4.92, "neighbours": 2, "spins": "opposed", "J_meV": 0.04}, {"pair": "Co–Co", "distance_Å": 4.97, "neighbours": 2, "spins": "parallel", "J_meV": 0.13}, {"pair": "Co–Co", "distance_Å": 5.51, "neighbours": 1, "spins": "opposed", "J_meV": -1.28}, {"pair": "Co–Co", "distance_Å": 5.66, "neighbours": 2, "spins": "parallel", "J_meV": -0.1}, {"pair": "Co–Co", "distance_Å": 5.73, "neighbours": 2, "spins": "opposed", "J_meV": -0.03}, {"pair": "Co–Co", "distance_Å": 6.32, "neighbours": 4, "spins": "parallel", "J_meV": -0.02}, {"pair": "Co–Co", "distance_Å": 6.34, "neighbours": 2, "spins": "opposed", "J_meV": 0.01}]}, "structure": {"cell": {"a": 4.884, "b": 8.361, "c": 4.971, "beta": 109.84}, "sites": [["Li", "2a", 0, 0, 0], ["Li", "2d", 0, 0.5, 0.5], ["Li", "4g", 0, 0.3397, 0], ["Co", "4h", 0, 0.1706, 0.5], ["O", "4i", 0.2176, 0, 0.7239], ["O", "8j", 0.2496, 0.1811, 0.2766]], "relaxed_in": "r²SCAN+U (U = 2.3 eV on Co)", "starting_structure": "a calculated one from the Materials Project"}, "ground_state": {"method": "r²SCAN+U", "program": "dft", "energy_above_hull_meV_per_atom": 0, "magnetic_order": "antiferromagnetic"}, "notes_on_the_results": {"notes": ["They are fitted to E = −Σ J e·e over pairs of unit vectors, so a positive J favours parallel spins. There are 11 couplings, out to 6.3 Å, which take in those of longer bonds. The fit has no separate term for one bond within that reach, at 5.66 Å, so its coupling is either missing or taken in by others. The fit misses the energies by 0.00 meV per spin, where those energies span 5.9 meV per spin.", "All of one atom's couplings add up to: Co +6.43 meV. In such a sum each counts as positive where it favours this order. In the model, parallel spins lie 5.9 meV per spin above this order, with the structure held.", "Cooled in UppASD, the model ends in another collinear order, 0.07 meV per spin below this order. That gain is 2.1% of the cooled state's energy. In that state the Co–Co pairs at 4.97 Å that are parallel in this order have a mean cosine of −1.00, and the Co–Co pairs at 5.66 Å that are parallel in this order have a mean cosine of −1.00.", "In a classical Monte Carlo (UppASD) the cooled state orders at 12 K, against 25 K in mean field. Since that state isn't the collinear order that was calculated, neither of its temperatures is given as a value. In one direction the order has next to no stiffness, so the Monte Carlo's figure depends much on the shape of the sample that was simulated, and isn't given as a value."]}, "run_times": {"this_property": ["r²SCAN+U single point, 13 runs (spin-polarised): from 15 s (12 atoms, 100 k-points) to 56 s (24 atoms, 48 k-points) on 4 vCPUs (Intel Xeon), summing to 6.6 min.", "r²SCAN+U single point, 7 runs (24 atoms, 60 k-points, spin-polarised): 8 to 29 s each on 16 vCPUs, summing to 1.9 min.", "UppASD, classical Heisenberg Monte Carlo temperature scan with the model's ground state (2 spins and 24 couplings per cell, supercells of some thousands of spins): 37 s on 16 vCPUs (AMD EPYC).", "Together these used 66 vCPU-minutes."]}}